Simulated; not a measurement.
{"formula": "Pt2AgZn6", "space_group": "C2/m", "property": "electric field gradients and quadrupole couplings", "method": {"name": "r²SCAN", "program": "dft", "known_error": "These runs use's own PAW data, which differ from the ground state's."}, "notes": ["The gradients are for atoms at rest. Vzz is the tensor's principal value of largest size. A coupling is the size of eQVzz/h, for the isotope's tabulated quadrupole moment Q (Stone, IAEA, INDC(NDS)-0833, 2021). A site's number counts its element's sites in the structure's order.", "Spin–orbit coupling is left out, which can move the gradients at and beside Pt. In our tests it moved some heavy elements' by next to nothing, and Bi's in Bi₂Se₃ by over half.", "We haven't compared a gradient at Pt with measurement, so the known error doesn't cover it."], "caution": "Some of these results are doubtful; see the notes after them.", "values": {"sites": {"Pt": {"Vzz_1e21_V_per_m2": -2.64, "asymmetry": 0.91, "Vzz_axis": "towards a neighbouring Zn"}, "Ag": {"Vzz_1e21_V_per_m2": 7.08, "asymmetry": 0.21}, "Zn1": {"Vzz_1e21_V_per_m2": -3.43, "asymmetry": 0.89, "isotope": "67Zn", "quadrupole_coupling_size_MHz": 10.1, "highest_NQR_line_MHz": 2.72}, "Zn2": {"Vzz_1e21_V_per_m2": 3.94, "asymmetry": 0.71, "isotope": "67Zn", "quadrupole_coupling_size_MHz": 11.6, "highest_NQR_line_MHz": 3.22}, "Zn3": {"Vzz_1e21_V_per_m2": -2.33, "asymmetry": 0.88, "isotope": "67Zn", "quadrupole_coupling_size_MHz": 6.88, "highest_NQR_line_MHz": 1.85}}}, "structure": {"cell": {"a": 8.545, "b": 3.864, "c": 8.176, "beta": 106.68}, "sites": [["Pt", "4i", 0.3193, 0, 0.7644], ["Ag", "2a", 0, 0, 0], ["Zn", "4i", 0.0062, 0, 0.3333], ["Zn", "4i", 0.3353, 0, 0.4425], ["Zn", "4i", 0.3366, 0, 0.112]], "relaxed_in": "r²SCAN", "starting_structure": "a calculated one from the Alexandria database"}, "ground_state": {"method": "r²SCAN", "program": "dft", "energy_above_hull_meV_per_atom": 56, "magnetic_order": "none"}, "notes_on_the_results": {"notes": ["At Pt, a coarser mesh of k-points changes the gradient by 15%.", "By Löwdin's projections in the DFT code, Pt's d orbitals hold 9.38 electrons, and dxy + dx²−y² − (dxz + dyz)/2 − dz² is 0.00, with z along the axis of Vzz. These counts move charge from anions to cations, so they compare only between sites with like neighbours, and to about 0.03 electron. A positive imbalance makes Vzz more positive, but uneven p orbitals, which aren't counted, often outweigh it.", "The gradient at Pt is what is left of large parts that cancel.", "At Ag, Zn1, Zn2 and Zn3, a coarser mesh of k-points may change the gradient by up to a quarter, or by 0.04 × 10²¹ V/m² where it is small.", "Where the asymmetry is near 1, Vzz's sign and axis say little."]}, "run_times": {"this_property": ["r²SCAN single point with electric field gradients (9 atoms, 3,456 k-points): 53 s on 16 vCPUs (Intel Xeon).", "r²SCAN single point with electric field gradients on a coarser k-mesh as a check (9 atoms, 1,600 k-points): 2.2 min on 4 vCPUs (Intel Xeon).", "r²SCAN single point (9 atoms, 675 k-points): 20 s on 16 vCPUs (AMD EPYC).", "Together these used 28 vCPU-minutes."]}}